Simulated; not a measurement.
{"formula": "Ni8Sb", "space_group": "I4/mmm", "property": "magnetic ground state among collinear orders", "method": {"name": "r²SCAN", "program": "dft", "known_error": "On metals of V to Ni other than oxides and halides in our tests, it told rightly whether a magnet has a net moment or is an antiferromagnet in 82 of 96, made strong magnets' net moments 14% too large on average, and gave moments to 13 of 22 that have no magnetic order. Its competing phases and elements may have used any of our builds. Put on one zero, their energies agreed within 0.13 meV per atom in nine of ten, but about one magnetic run in fifty ended in another state."}, "notes": ["The moments are spins alone, and a site's is that within a sphere whose radius is about 0.4 of its atom's shortest bond.", "A label such as Ni1 counts that element's sites, in the structure's order.", "The values with spin–orbit coupling rest on a further run, with no atom moved and the spins started along c. All the others leave it out.", "Moments that are too large can reverse the polarisation's sign, as they do in iron.", "In our tests r²SCAN made most magnetic metals' net moments too large, a few by over half. A weak moment can be several times too large, and even a large one may not be real."], "caution": "Some of these results are doubtful; see the notes after them.", "values": {"magnetic_order": "ferromagnetic", "kind_of_order_is_decided_in_this_method": true, "net_moment_μB_per_formula_unit": 3.75, "magnetisation_T": 0.43, "site_moments_μB": {"Ni1": 0.42, "Ni2": 0.62}, "spin_polarisation_at_fermi_level_percent": -63, "with_spin_orbit": {"sizes_of_spin_moments_μB": {"Ni": {"from": 0.39, "to": 0.6}}, "net_spin_moment_μB_per_formula_unit": 3.57}, "without_it_on_the_same_k_points": {"sizes_of_spin_moments_μB": {"Ni": {"from": 0.41, "to": 0.62}}, "net_spin_moment_μB_per_formula_unit": 3.72}, "list_of_orders": [{"order": "parallel spins", "energy_meV_per_magnetic_atom": 0}, {"order": "spins opposed in none of the Ni2–Ni2 pairs at 2.40 Å and all at 3.63 Å (0.5 μB on only half of the Ni)", "energy_meV_per_magnetic_atom": 21}, {"order": "spins opposed in all of the Ni2–Ni2 pairs at 2.40 Å, none of the Ni1–Ni1 pairs at 2.45 Å and half of the Ni2–Ni2 pairs at 3.63 Å (0.4 μB on only 3/4 of the Ni)", "energy_meV_per_magnetic_atom": 22}]}, "structure": {"cell": {"a": 7.548, "c": 3.608}, "sites": [["Ni", "8h", 0.3278, 0.3278, 0], ["Ni", "8i", 0.3406, 0, 0], ["Sb", "2a", 0, 0, 0]], "relaxed_in": "r²SCAN", "starting_structure": "a calculated one from the Alexandria database"}, "ground_state": {"method": "r²SCAN", "program": "dft", "energy_above_hull_meV_per_atom": 56}, "notes_on_the_results": {"notes": ["By their coarse meshes of k-points, the list's energies can be several meV off.", "The polarisation is averaged over about 0.1 eV, and is negative since it favours the minority spin.", "This is the lowest state found from 11 collinear starts. The list's distances and energies, per Ni, are from rougher runs with fewer k-points, on the structure relaxed from parallel spins. With the two compared states relaxed and with the full k-points, the best other state lies 22 meV per Ni higher. The list leaves out further states, from +25 up."]}}